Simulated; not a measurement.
{"formula": "Ca2IrPtZn", "space_group": "Imm2", "property": "orbital make-up of the electronic states", "method": {"name": "r²SCAN, with Löwdin's projections of the states", "program": "our DFT code", "known_error": "In our tests on 61 crystals, our DFT code and VASP agreed within 0.05 eV on a centre and 1 point on a share nine times in ten, but another choice of orbitals often changes a share by 10 to 60% of itself, and typically moves a centre by 0.1 eV, or by 0.3 for an early metal's d and 0.7 for a metal's p."}, "notes": ["Our DFT code projects the states on free atoms' orbitals, made orthogonal by Löwdin's method, and our own script averages over energy, so counts and shares are approximate.", "A shell's centre is the mean energy of the middle 80% of its filled states, over all its element's atoms, and its marks are the means around their 10% and 90% points. Its count includes its share of the bonds, so a formally empty shell has one too.", "In our tests against measurement (in arXiv:1505.05245 and arXiv:2007.11150), r²SCAN put the d states of Zn and Cd 1.6 to 3.2 eV too high.", "Energies are from the Fermi level, and states are counted down to −12 eV, or −17 for Zn 3d. A shell may have gaps between its marks, so its centre is a mean and needn't be a level. Weight in a distant band can pull a mark far out, and the centre too.", "Densities of states are of both spins, and are converged to about 5%, except beside narrow peaks and in dips. Those at the Fermi level are averaged over about 0.1 eV, so beside a steep edge they take in its tail.", "The empty d shell of Ca is projected on for the shares, and not for the counts.", "The d shell of Ca is wide enough to take in part of the neighbours' states, so its weight at the Fermi level can be too high.", "These states are calculated without spin–orbit coupling, which would split Ir 5d and Pt 5d."], "caution": "Some of these results are doubtful; see the notes after them.", "values": {"filled_shells": {"Ir 5d": {"electrons_per_atom": 8.7, "centre_eV": -2.07, "lower_mark_eV": -3.9, "upper_mark_eV": -0.9}, "Pt 5d": {"electrons_per_atom": 9.4, "centre_eV": -3.19, "lower_mark_eV": -4.2, "upper_mark_eV": -1.6}, "Zn 3d": {"electrons_per_atom": 10.0, "centre_eV": -7.16, "lower_mark_eV": -7.3, "upper_mark_eV": -6.9}}, "states_at_the_fermi_level_per_eV_per_atom": 0.29, "mean_states_per_eV_per_atom_in_ranges_from_the_fermi_level": {"−1.5 to 0 eV": 0.59, "−0.3 to 0 eV": 0.28, "0 to 0.3 eV": 0.35, "0 to 1.5 eV": 0.44}, "shares_at_the_fermi_level_percent": {"Ir 5d": 24, "Ca 3d": 22, "Pt 5d": 10, "Zn 3d": 1, "the rest": 44}, "states_at_the_fermi_level_per_eV_per_atom_of_its_element": {"Ca 3d": 0.16, "Ir 5d": 0.35, "Pt 5d": 0.14, "Zn 3d": 0.011}}, "structure": {"cell": {"a": 4.144, "b": 8.683, "c": 5.691}, "sites": [["Ca", "4d", 0, 0.2976, 0], ["Ir", "2a", 0, 0, 0.2679], ["Pt", "2a", 0, 0, 0.7307], ["Zn", "2b", 0, 0.5, 0.5135]], "relaxed_in": "r²SCAN", "starting_structure": "a calculated one from the Open Quantum Materials Database"}, "ground_state": {"method": "r²SCAN", "program": "our DFT code", "energy_above_hull_meV_per_atom": 17, "magnetic_order": "none"}, "notes_on_the_results": {"notes": ["Within 1.5 eV of the Fermi level the density of states, per eV and atom and averaged over about 0.1 eV, is highest (0.93) at the lower end of that range. Within 1.5 eV of the Fermi level it is lowest (0.27) at −0.10 eV.", "The rest of the states lies in shells that aren't named, such as most elements' outer s, or in no orbital, as between the atoms. At the Fermi level it is so large that the named shells are a poor description. Most metals' empty p shells aren't projected on, so their neighbours' counts and shares take in part of that weight."]}, "run_times": {"this_property": ["Our DFT code, r²SCAN single point with density of states, 2 runs (5 atoms, 11×11×11 k-mesh, 20×20×20 k-mesh for the density of states): 47 s to 1.8 min each on 16 vCPUs.", "Of these, the runs added for the analysis of the shells (methods run: r²SCAN) used 13 vCPU-minutes.", "Of these, the runs added for the analysis of the Fermi level (methods run: r²SCAN) used 28 vCPU-minutes.", "A calculation may also rest on runs that weren't added for it."]}}